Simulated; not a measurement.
{"formula": "Re3As7", "space_group": "Im-3m", "property": "dilute substitutional solute", "of": {"solute": "Mn"}, "method": {"name": "r²SCAN supercell, relaxed in a fixed cell and corrected for its strain", "program": "dft", "known_error": "In pure non-magnetic metals, plain r²SCAN missed 22 measured heats of solution by 0.13 eV on average and up to 0.5, 32 changes of volume by 0.6 Å³ and up to 3.8, with transition metals' the worst, and 18 bindings with a vacancy by 0.07 eV and up to 0.2, and all three heats at saturation were 0.3 to 0.7 eV too high; no compound was checked."}, "notes": ["One atom of Mn took the place of one of As or Re in a supercell of 80 atoms that repeats every 12.4 Å, and the atoms were relaxed in the fixed cell. Each of three unlike sites was calculated.", "An element's sites are numbered in the order in which the structure lists them.", "The values leave out spin–orbit coupling."], "structure": {"cell": {"a": 8.794}, "sites": [["Re", "12e", 0.3407, 0, 0], ["As", "12d", 0.25, 0, 0.5], ["As", "16f", 0.1659, 0.1659, 0.1659]], "relaxed_in": "r²SCAN", "starting_structure": "a measured one from the Crystallography Open Database"}, "values": {"replaces": "As", "site": ["As", "16f", 0.1659, 0.1659, 0.1659], "heat_of_solution_from_its_element_eV": -1.56, "chemical_potential_of_the_replaced_atom_for_that_heat_from_its_element_eV": 0.0, "heat_of_solution_at_saturation_eV": -0.67, "change_of_volume_Å3_per_solute_atom": -3.9, "solute_moment_μB": 3.9}, "ground_state": {"method": "r²SCAN", "program": "dft", "energy_above_hull_meV_per_atom": 29, "magnetic_order": "none"}, "notes_on_the_results": {"notes": ["Its heat of solution on As2 is −1.56 eV, counted from antiferromagnetic δ-Mn (space group Im-3m, lower in r²SCAN than its usual form), so dissolving it gives off heat. By these energies the host lies above a mixture of other phases, and so can't grow in equilibrium. The conditions that those would set stand in for its growth, with a chemical potential, counted from the element at 0 K, of 0.00 eV for As. The heat would be −1.11 eV on As1 and −0.89 eV on Re. At saturation the heat on As2 is −0.67 eV, with chemical potentials, counted from the elements at 0 K, of −0.89 eV for Mn and 0.00 eV for As, in equilibrium with elemental As and solid MnAs from the Materials Project. With little or no cost even then, it may dissolve far beyond the dilute limit, or form a compound that isn't listed. The host lies 29 meV per atom above its competing phases of other formulas, and is taken as level with them for the chemical potentials, which is a convention: setting them by the host and some of those phases could move a heat by many times that much.", "With the Mn on As2, relaxing moves the nearest atoms: 4 As by 0.11 Å inwards on average; 3 Re by 0.12 Å outwards. The Mn stays on the site, and as nearest neighbours has 4 As at 2.52 to 2.78 Å and 3 Re at 2.69 Å. By the cell's stress and the host's bulk modulus, each atom of Mn would shrink the crystal by 3.9 Å³, or 23% of a mean atom's volume. The Mn has a moment of 3.93 μB. A real solute's may fluctuate or be screened, which this calculation can't show, and its size and heat depend on it. The cell has a net moment of 3.92 μB, along the solute's.", "On As1 the Mn would change the volume by −3.9 Å³, has a moment of 4.15 μB, and has 4 Re at 2.75 Å and 4 As at 3.04 Å. On Re it would change the volume by −1.6 Å³, has a moment of 3.15 μB, and has 8 As at 2.52 to 2.62 Å and 1 Re at 2.84 Å.", "No site between the atoms was calculated. Each cell was relaxed again after the Mn had been pushed 0.3 Å off its place, so that no symmetry could hold it. That gained no more than 0.02 eV. A lower form may still have been missed. Zero-point motion and the entropy of vibrations are left out."]}, "run_times": {"this_property": ["Choice of a supercell: 2 s on 16 vCPUs (AMD EPYC).", "r²SCAN single point, 9 runs: from 11 s (20 atoms, 500 k-points) to 6.8 min (80 atoms, 5×5×5 k-mesh, spin-polarised) on 16 vCPUs, summing to 21 min.", "r²SCAN relaxation in a fixed cell, 12 runs (80 atoms, 16 k-points): from 61 s (5 steps) to 11 min (spin-polarised, 6 steps) on 16 vCPUs (Intel Xeon), summing to 40 min.", "Together these used 16 vCPU-hours.", "Its runs, timed or not, include those on the perfect crystal, but not any shared ones behind its elements' energies and its competing phases."]}}